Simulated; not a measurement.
{"formula": "NiGa2O4", "space_group": "P4_122", "property": "lattice thermal conductivity", "of": {"temperature_K": 300}, "method": {"name": "the phonons' Boltzmann equation with three-phonon, four-phonon and isotope scattering but none by spins, and wave-like tunnelling between branches, on forces from r²SCAN+U", "program": "The DFT code, phono3py 4.13 and FourPhonon 1.3, with our own scripts for the force constants", "known_error": "In our test of r²SCAN near 300 K on 44 crystals that are bonded in three dimensions, it lay typically 13% above single crystals' measured values and 50% above polycrystals', and one in ten was off by a factor of 2. None of those was a metal or a magnet, or held hydrogen."}, "notes": ["The crystal is taken as perfectly ordered, and any mixing of its elements on one kind of site, as in a solid solution, would usually lower the conductivity, and greatly if their masses differ widely.", "The conductivity is a mean over directions, for the perfect lattice as it is at 0 K, whether or not that survives to this temperature.", "The force constants were fitted to the forces in 26 randomly displaced supercells, with Born charges found by perturbation theory with PBEsol+U, on the crystal as relaxed in that, with a U of 6.2 eV on Ni.", "The forces are those of the antiferromagnetic state that was calculated, at 0 K. Heat that the spins carry is left out, and so is their scattering of phonons. That scattering would lower the lattice's part, above all where the spins are disordered. In our test at 300 K, MnF₂, MnO and MnTe, and NiO and Fe₂O₃ with a U, came out at 0.7 to 1.4 times their measured conductivities, but Cr₂O₃ at 3.4 times.", "The strongest bonds set the cubic forces' share, which says little of a loosely held atom.", "The carriers' medians are weighted by the heat that each mode carries, and that of the free path needn't be the product of the other two. These medians follow whichever modes still carry the heat, so more scattering can raise them.", "Branches are counted from the lowest at each wavevector.", "The phonons' mesh has 245 wavevectors, and a listed mode's share of the heat is that of all its equivalent wavevectors together. The modes nearest Γ also stand for the longer waves that the mesh misses, so their shares, and those of the lowest frequencies, depend on the mesh.", "Tunnelling between branches is in the conductivity, and is left out of the shares of the heat and of the medians.", "The grains' walls are taken to scatter every phonon. The values by axis within one grain have the bulk crystal's tunnelling.", "An element's sites are numbered in the order in which the structure lists them.", "The heat capacity and the diffusivity too are the vibrations' alone.", "Wavevectors q are in the reciprocal axes of the conventional cell.", "The remaining notes are on the crystal's structure and ground state.", "In our tests on oxides of divalent Mn or Ni, the gap in r²SCAN with a U was mostly too narrow, by up to 1.8 eV.", "r²SCAN+U can choose the wrong magnetic order, or give one to a crystal that really has none."], "structure": {"cell": {"a": 5.85, "c": 8.252}, "sites": [["Ni", "4a", 0, 0.2445, 0], ["Ga", "4b", 0.5, 0.242, 0], ["Ga", "4c", 0.2536, 0.2536, 0.375], ["O", "8d", 0.0104, 0.2589, 0.7503], ["O", "8d", 0.259, 0.4862, 0.9901]], "relaxed_in": "r²SCAN+U (U = 2.4 eV on Ni)", "starting_structure": "a calculated one from the Open Quantum Materials Database"}, "values": {"conductivity_W_per_m_K": 37, "conductivity_by_axis_W_per_m_K": {"a": 36, "b": 36, "c": 38}, "isotopically_pure_conductivity_W_per_m_K": 37, "conductivity_in_100_nm_grains_W_per_m_K": 12, "conductivity_by_axis_within_one_100_nm_grain_W_per_m_K": {"a": 12, "b": 12, "c": 12}, "frequency_below_which_heat_is_carried_in_100_nm_grains_cm-1": {"50%": 106, "90%": 242}, "percent_of_heat_by_the_lowest_three_branches_in_100_nm_grains": 59, "lattice_thermal_diffusivity_mm2_per_s": 12, "isochoric_heat_capacity_MJ_per_m3_K": 3.07, "heat_carriers": {"median_free_path_nm": 340, "median_speed_km_per_s": 4.1, "median_lifetime_ps": 57, "percent_of_heat_capacity_that_carries_half_the_heat": 0.36}, "frequency_below_which_heat_is_carried_cm-1": {"50%": 68, "90%": 140}, "percent_of_heat_by_frequency_cm-1": {"0 to 50": 31, "50 to 75": 23, "75 to 100": 20, "100 to 125": 10, "125 to 150": 7, "150 to 175": 2, "175 to 200": 1, "200 to 225": 1, "over 225": 4}, "percent_of_heat_by_branch": {"1": 21, "2": 38, "3": 24, "4": 3, "5": 4, "6": 1, "7 to 84": 9}, "modes_that_carry_the_most_heat": [{"branch": 2, "at": "q = (1/7, 0, 0)", "equivalent_wavevectors": 4, "frequency_cm-1": 35, "speed_km_per_s": 4.3, "lifetime_ps": 390, "percent_of_heat": 8.7}, {"branch": 3, "at": "q = (1/7, 0, 0)", "equivalent_wavevectors": 4, "frequency_cm-1": 61, "speed_km_per_s": 7.4, "lifetime_ps": 110, "percent_of_heat": 7.5}, {"branch": 3, "at": "q = (1/7, 0, 1/5)", "equivalent_wavevectors": 8, "frequency_cm-1": 87, "speed_km_per_s": 7.3, "lifetime_ps": 57, "percent_of_heat": 6.4}, {"branch": 2, "at": "q = (0, 0, 1/5)", "equivalent_wavevectors": 2, "frequency_cm-1": 35, "speed_km_per_s": 4.2, "lifetime_ps": 400, "percent_of_heat": 4.4}, {"branch": 1, "at": "q = (0, 0, 1/5)", "equivalent_wavevectors": 2, "frequency_cm-1": 34, "speed_km_per_s": 4.2, "lifetime_ps": 360, "percent_of_heat": 3.8}, {"branch": 2, "at": "q = (1/7, 1/7, 1/5)", "equivalent_wavevectors": 8, "frequency_cm-1": 60, "speed_km_per_s": 4.1, "lifetime_ps": 120, "percent_of_heat": 3.8}, {"branch": 1, "at": "q = (1/7, 1/7, 0)", "equivalent_wavevectors": 4, "frequency_cm-1": 49, "speed_km_per_s": 4.2, "lifetime_ps": 190, "percent_of_heat": 3.4}, {"branch": 2, "at": "q = (1/7, 1/7, 0)", "equivalent_wavevectors": 4, "frequency_cm-1": 50, "speed_km_per_s": 4.1, "lifetime_ps": 180, "percent_of_heat": 3.2}], "heat_capacity_weighted_anharmonic_linewidth_percent_of_frequency": 1.0, "cubic_forces_at_classical_thermal_displacements_percent_of_harmonic": 15, "four_phonon_percent_of_heat_carrying_phonons_scattering": 3, "tunnelling_percent_of_conductivity": 2}, "measured": ["Measured on Ga2NiO4 (alloy, Fd-3m): thermal conductivity 9 W/(m K) (film, 50 nm, 295 K, time-domain thermoreflectance).", "Measured on Ga2NiO4 (alloy, Fd-3m): thermal conductivity 4 W/(m K) (film, 40 nm, 295 K, time-domain thermoreflectance)."], "ground_state": {"method": "r²SCAN+U", "program": "dft", "energy_above_hull_meV_per_atom": 0, "magnetic_order": "antiferromagnetic"}, "notes_on_the_results": {"notes": ["The conductivity would be 3% higher without four-phonon scattering, and unchanged in the relaxation-time approximation.", "Our own correction for the longest sound waves, which phono3py's mesh samples poorly, gives 20% of the conductivity.", "Tunnelling isn't calculated again for the mean values without four-phonon scattering, with one isotope of each element and in grains, but is held at 0.65 W/(m K).", "By the fitted force constants, the lowest optical mode at Γ is 132 cm⁻¹, moving the atoms mostly perpendicular to c, with 81% of its kinetic energy on Ga (41% on Ga1 and 39% on Ga2) and 13% on O; and the lowest mode of the waves that double the cell, at Z, is 82 cm⁻¹, moving the atoms mostly perpendicular to c, with 58% of its kinetic energy on Ga (30% on Ga1 and 28% on Ga2), 21% on O (11% on O1 and 10% on O2) and 20% on Ni.", "A separate calculation of its harmonic spectrum, by frozen waves, found no imaginary mode at its own wavevectors."]}, "run_times": {"this_property": ["Drawing of randomly displaced supercells: 3 s on 4 vCPUs (AMD EPYC).", "r²SCAN+U single point, 30 runs (spin-polarised): from 33 s (168 atoms, 2 k-points) to 4.1 min (280 atoms, 4 k-points) on 16 vCPUs, summing to 44 min.", "PBEsol+U single point (56 atoms, 3×3×3 k-mesh, spin-polarised): 42 s on 4 vCPUs (AMD EPYC).", "PBEsol+U single point (56 atoms, 5×5×5 k-mesh, spin-polarised): 54 s on 16 vCPUs (AMD EPYC).", "PBEsol+U relaxation (56 atoms, 3×3×3 k-mesh, spin-polarised, 5 steps): 29 s on 16 vCPUs (AMD EPYC).", "PBEsol+U single point with band energies, 4 runs (56 atoms, 5×5×5 k-mesh, spin-polarised): from 53 s (bands at 4 k-points) to 2.0 min (bands at 52 k-points) on 16 vCPUs (AMD EPYC), summing to 5.7 min.", "PBEsol+U DFPT permittivity and Born charges with their ground state (56 atoms, 36 k-points, 4×4×4 k-mesh for the field's response in a reduced basis, spin-polarised): 17 min on 32 vCPUs (AMD EPYC).", "phono3py and FourPhonon, phonon Boltzmann transport with three-phonon scattering and randomly sampled four-phonon processes, after a fit of force constants to given forces (28 atoms, 245 three-phonon q-points): 4.9 min on 16 vCPUs (AMD EPYC).", "Together these used 24 vCPU-hours."]}}